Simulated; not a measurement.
{"formula": "MgMnO3", "space_group": "R-3", "property": "refractive index and optical absorption", "method": {"name": "r²SCAN+U by independent particles, moved to HSE06's gap, without excitons, local fields, phonons or spin–orbit coupling", "program": "dft", "known_error": "We have no test on magnets, and in our tests on 54 other crystals with direct gaps over 1.2 eV, it missed the refractive index measured below the gap by 3% on average."}, "notes": ["In a magnet one shift for all transitions is crude, and those within an ion's own shell, which colour many such crystals, are missing.", "The onsets share the error of HSE06's gap. In our tests on 44 magnetic insulators of 3d metals, HSE06 missed the measured gap, mostly an edge of absorption, by 0.7 eV on average, and was usually too wide.", "Coordinates of k are in the reciprocal axes of the conventional cell.", "The remaining notes are on the crystal's structure and ground state.", "In our tests on oxides, the gap in r²SCAN with a U missed measured ones by 0.5 eV on average, and was about as often too wide as too narrow.", "r²SCAN+U can choose the wrong magnetic order, or give one to a crystal that really has none."], "caution": "The crystal's structure or ground state is in some doubt; see the notes after the results.", "values": {"refractive_index_at_long_wavelengths": 2.23, "electronic_permittivity": 4.98, "refractive_index_at_589_nm": 2.33, "refractive_index_at_589_nm_by_polarisation": {"across c": 2.37, "along c": 2.25}, "birefringence_at_long_wavelengths": 0.101, "birefringence_at_589_nm": 0.118, "abbe_number": 16, "onset_of_direct_absorption_at_1_per_μm_eV": 3.96, "onset_above_band_gap_eV": 0.08, "onset_of_direct_absorption_at_10_per_μm_eV": 4.03, "direct_absorption_at_589_nm_per_μm": 0, "efficiency_of_an_ideal_solar_cell_0.5_μm_thick_by_direct_absorption_percent": 0.0}, "structure": {"cell": {"a": 4.943, "c": 13.712}, "sites": [["Mg", "6c", 0, 0, 0.1407], ["Mn", "6c", 0, 0, 0.342], ["O", "18f", 0.0182, 0.3753, 0.9222]], "relaxed_in": "r²SCAN+U (U = 1.7 eV on Mn)", "starting_structure": "a calculated one from the Materials Project"}, "ground_state": {"method": "r²SCAN+U", "program": "dft", "energy_above_hull_meV_per_atom": 0, "magnetic_order": "ferromagnetic"}, "notes_on_the_results": {"notes": ["Every transition is moved up by 1.25 eV, which makes the least direct gap 3.95 eV, as in HSE06. The band gap in HSE06 is 3.88 eV, and without phonons nothing is absorbed between the two.", "The transition across r²SCAN+U's least direct gap, at a point near k = (0.36, 0.2, 0.89), is weak: its Kane energy 2|p|²/m is 0.11 eV, as a mean over polarisations (0.15 across c and 0.02 along c). The first transition at that point whose mean Kane energy is 1 eV or more lies 1.37 eV higher. But absorption is strong just above that gap, so the transition across the least direct gap doesn't describe the edge.", "The polarisations' onsets lie close together: their spread, from where one reaches 1 per μm to where all do, is 0.04 eV.", "Up to 11 eV, the mean ε₂, smoothed, has peaks of 3.9 at 4.3 eV and 9.4 at 5.7 eV.", "The remaining notes are on the crystal's structure and ground state.", "Learned potentials relaxed some other structures of this formula and put them higher, and DFT didn't calculate them, so one may still be lower."]}, "run_times": {"this_property": ["HSE06 single point with band energies (10 atoms, 81 k-points, bands at 5 k-points, spin-polarised): 13 s on 16 vCPUs (AMD EPYC).", "r²SCAN+U single point with independent-particle optics, 2 runs (10 atoms, 8×8×8 k-mesh, spin-polarised): 20 s (1 k-point for the optics, 25 empty bands) and 3.4 min (35 empty bands) on 16 vCPUs (AMD EPYC).", "Together these used 63 vCPU-minutes."]}}